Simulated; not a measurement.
{"formula": "BaMg9Ga3", "space_group": "C2/m", "property": "Bader charges", "method": {"name": "r²SCAN, with Bader's analysis of the density", "program": "our DFT code", "known_error": "In our tests on over 100 crystals, our DFT code's and VASP's mean charges of an element differed by 0.01 e in the median, and by about 0.3 e at most, in perchlorates, where our DFT code's match a calculation with all the electrons."}, "notes": ["Sites are numbered by element in the order of the structure's list, and are given only where an element's atoms differ by 0.05 e or more.", "A Bader charge is not an oxidation state: in a salt it's usually smaller, and in an alloy it also counts how the atoms share the space.", "Our own script averages the atoms' charges, and gives any maximum of the density on a bond between two like atoms of a non-metal or metalloid to those atoms.", "Electrons between the atoms, as in an electride, count as an atom's unless the density has a maximum there."], "structure": {"cell": {"a": 5.779, "b": 14.279, "c": 7.676, "beta": 112.03}, "sites": [["Ba", "2a", 0, 0, 0], ["Mg", "2c", 0, 0, 0.5], ["Mg", "8j", 0.1028, 0.3867, 0.2165], ["Mg", "8j", 0.1737, 0.179, 0.3486], ["Ga", "2d", 0, 0.5, 0.5], ["Ga", "4e", 0.25, 0.25, 0]], "relaxed_in": "r²SCAN", "starting_structure": "a calculated one from the Alexandria database"}, "values": {"mean_charges_e": {"Ba": 0.95, "Mg": 0.97, "Ga": -2.92}, "charges_of_unlike_sites_e": {"Mg1": 0.62, "Mg2": 0.97, "Mg3": 1.05, "Ga1": -4.02, "Ga2": -2.38}, "mean_basin_volumes_Å3": {"Ba": 29.5, "Mg": 12.9, "Ga": 46.3}, "electrons_outside_the_atoms_per_formula_unit": 0.89}, "ground_state": {"method": "r²SCAN", "program": "our DFT code", "energy_above_hull_meV_per_atom": 44, "magnetic_order": "none"}, "notes_on_the_results": {"notes": ["The density has maxima away from the nuclei, whose 0.89 electrons per formula unit belong to no atom.", "The basins leave out 3% of the cell, where the density is under 0.001 electrons per bohr³ or belongs to no atom."]}, "run_times": {"this_property": ["Our DFT code, r²SCAN single point with Bader charges (13 atoms, 375 k-points): 23 s on 16 vCPUs (AMD EPYC)."]}}